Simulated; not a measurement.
{"formula": "AgCdGaTe3", "space_group": "Cm", "property": "effective masses", "method": {"name": "r²SCAN+rVV10 without spin–orbit coupling or phonons, as the bare bands' conductivity masses, averaged over each edge's carriers at 300 K", "program": "The DFT code and BoltzTraP2 26.3.1"}, "notes": ["A carrier's mass is the harmonic mean over directions.", "The distance to the next band is the least at one k-point, among the states within 0.1 eV of the edge.", "Spin–orbit coupling on its heavy atoms can change the masses markedly.", "The remaining notes are on the crystal's structure and ground state.", "The ground state's two gaps alone don't show whether spin–orbit coupling has inverted the bands.", "r²SCAN+rVV10 puts Cu's and Ag's filled d levels too high, so such a compound's gap is typically 0.6 to 1.1 eV too narrow, and can close.", "With spin–orbit coupling a gap in r²SCAN+rVV10 is usually too narrow, unless the bands are inverted, so it needn't be nearer the real one than the gap without."], "caution": "Some of these results are doubtful; see the notes after them.", "structure": {"cell": {"a": 14.826, "b": 4.427, "c": 6.432, "beta": 115.77}, "sites": [["Ag", "2a", 0, 0, 0], ["Cd", "2a", 0.3275, 0, 0.3241], ["Ga", "2a", 0.6592, 0, 0.6404], ["Te", "2a", 0.1594, 0, 0.8834], ["Te", "2a", 0.5007, 0, 0.2534], ["Te", "2a", 0.8246, 0, 0.5899]], "relaxed_in": "r²SCAN+rVV10", "starting_structure": "a calculated one, made by putting other elements into a structure from the Materials Project or the Crystallography Open Database and relaxing it with the learned potential PET-OMat"}, "values": {"electron_mass_mₑ": 0.087, "electron_masses_by_direction_mₑ": {"along b": 0.062, "at 11° from c": 0.1, "at 11° from the normal to the bc plane": 0.11}, "electron_density_of_states_mass_mₑ": 0.08, "effective_density_of_conduction_states_at_300_K_per_cm3": 5.7e+17, "conduction_bottom_at": "Γ", "distance_to_the_next_conduction_band_eV": 1.63, "hole_mass_mₑ": 0.4, "hole_masses_by_direction_mₑ": {"along b": 0.16, "along c": 0.87, "normal to the bc plane": 34}, "hole_density_of_states_mass_mₑ": 1.4, "effective_density_of_valence_states_at_300_K_per_cm3": 4.1e+19, "valence_top_at": "Γ", "distance_to_the_next_valence_band_eV": 0.32}, "ground_state": {"method": "r²SCAN+rVV10", "program": "dft", "energy_above_hull_meV_per_atom": 22, "magnetic_order": "none"}, "notes_on_the_results": {"notes": ["The gap of these bands, 0.30 eV, is well under HSE06's with spin–orbit coupling, 0.60, so a light band's mass is probably too light."], "on_the_method": {"known_error": "These bands' gap is far from HSE06's, which our tests don't cover, and a light band's mass can then be off by a factor of two or more."}}, "run_times": {"this_property": ["r²SCAN+rVV10 single point with band energies, 5 runs (6 atoms, 135 k-points): from 12 s (bands at 94 k-points) to 28 s (bands at 260 k-points) on 16 vCPUs (AMD EPYC), summing to 1.8 min.", "BoltzTraP2, band interpolation and Boltzmann transport (6 atoms, 4 bands, 539 irreducible k-points): 7 s on 4 vCPUs (Intel Xeon).", "Together these used 29 vCPU-minutes."]}}